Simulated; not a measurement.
{"formula": "CrFe2Rh2", "space_group": "C2/c", "property": "Bader charges", "method": {"name": "r²SCAN, with Bader's analysis of the density", "program": "our DFT code", "known_error": "In our tests on over 100 crystals, our DFT code's and VASP's mean charges of an element differed by 0.01 e in the median, and by about 0.3 e at most, in perchlorates, where our DFT code's match a calculation with all the electrons."}, "notes": ["A Bader charge is not an oxidation state: in a salt it's usually smaller, and in an alloy it also counts how the atoms share the space.", "Our own script averages the atoms' charges, and gives any maximum of the density on a bond between two like atoms of a non-metal or metalloid to those atoms.", "Electrons between the atoms, as in an electride, count as an atom's unless the density has a maximum there.", "The remaining notes are on the crystal's structure and ground state.", "r²SCAN puts the magnetic metals Cr, Fe and Co too low in energy beside many of their compounds, so one that has been made can seem unstable, most of all where that element is among its competing phases.", "r²SCAN can give a metal moments that are too large, or that the real one lacks, and can choose the wrong order."], "values": {"mean_charges_e": {"Cr": 0.8, "Fe": 0.35, "Rh": -0.76}, "mean_basin_volumes_Å3": {"Cr": 10.5, "Fe": 11.3, "Rh": 16.5}}, "structure": {"cell": {"a": 8.904, "b": 4.655, "c": 6.907, "beta": 112.8}, "sites": [["Cr", "4e", 0, 0.1667, 0.25], ["Fe", "8f", 0.1028, 0.3439, 0.9516], ["Rh", "8f", 0.1945, 0.1628, 0.6501]], "relaxed_in": "r²SCAN", "starting_structure": "a calculated one from the Alexandria database"}, "ground_state": {"method": "r²SCAN", "program": "our DFT code", "energy_above_hull_meV_per_atom": 111, "magnetic_order": "ferrimagnetic"}, "run_times": {"this_property": ["Our DFT code, r²SCAN single point with Bader charges (10 atoms, 756 k-points, spin-polarised): 55 s on 16 vCPUs (AMD EPYC)."]}}